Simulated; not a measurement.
{"material": "amorphous SiO₂/largely crystalline HfO₂ with an oxide layer of 75% Zr and 25% B", "family": "dipole layers between amorphous silica and largely crystalline hafnia", "design": {"dopant": "B", "codopant": "Zr", "share": 75}, "added_cations_1e14_per_cm2": {"B": 1.81, "Zr": 5.44}, "method": "Learned potentials made this structure. NEP89 quenched the two films, and PET-MAD relaxed them, and then, with every mass set to 25 u, melted the middle of the stack at 5000 K, held it at 3200 K for 4.5 ps, cooled it to 1400 K in 9 ps and then to 100 K, and relaxed it. r²SCAN at 500 eV (PAW, Γ point, dipole correction) then relaxed it for up to 12 steps, towards 0.12 eV/Å. Atoms tagged 0 stayed where the potentials put them, and those tagged 2 moved as one body. The undoped stacks' and crystalline oxides' values were calculated beforehand in the DFT code, with the same PAW files. A threshold shift is the vacuum step of a blank, which is the same stack with a layer of HfO₂, less this stack's.", "check_against_measurements": "This method missed its check: for six elements, differences between mean shifts were 0.32 V off, where 0.25 was allowed and predicting no change gives 0.44. That supports a large change's direction, and not its size. The other quantities are unchecked. No measured shift was compared for B. No measured shift was compared for Zr.", "limits": "There is no silicon channel, gate metal or fixed charge, and the layer was put at the interface by hand. The potentials have no explicit long-range electrostatics. PET-MAD's energies favour large dipoles more than r²SCAN's do, so it probably exaggerates differences between layers. The slab's free faces can set its gap. The melt's height is fixed by an assumed volume for each oxide, which the added thickness mostly repeats.", "note": "This is one small glass. Its step scatters from glass to glass by 0.6 to 1.2 V, depending on the layer, so only the mean of many is a prediction. A state's shares are as the DFT code divides it among the atoms, and another division would give other shares.", "zero_of_the_shifts": "The blank only adds HfO₂ to HfO₂, which should shift nothing, yet its vacuum step lies 0.26 ± 0.05 V from that of the stack with no layer, for an unknown cause. So the zero of these shifts is unsure by about that much, and those from the blank were mostly more negative than the measured ones. This layer's mean shift is negative from the blank and positive from the stack with no layer, so the calculation doesn't show which way it moves a threshold.", "threshold_shift_of_all_cells_V": {"mean": -0.106, "standard_error": 0.074, "cells": 128, "mean_from_the_stack_with_no_layer": 0.158}, "r2SCAN": {"vacuum_step_hafnia_less_silica_eV": -1.499, "slab_gap_eV": 4.329, "highest_filled_state_shares": {"Si": 0.02, "O": 0.95, "Hf": 0.02, "Zr": 0.01, "B": 0.01}, "lowest_empty_state_shares": {"Si": 0.0, "O": 0.31, "Hf": 0.11, "Zr": 0.58, "B": 0.0}, "threshold_shift_V": -0.041, "largest_force_left_eV_per_angstrom": 0.104, "dopants": {"B": {"effective_coordination_number": 2.98, "oxygen_bond_angstrom": 1.365, "share_of_its_oxygens_on_Si": 0.2, "share_of_its_oxygens_on_Hf": 0.4}, "Zr": {"effective_coordination_number": 5.26, "oxygen_bond_angstrom": 2.087, "share_of_its_oxygens_on_Si": 0.38, "share_of_its_oxygens_on_Hf": 0.54}}, "Si_O_Si_bridges": 42, "oxygens_on_one_Si": 12, "O_O_bonds": 0}, "structure_from_the_learned_potentials": {"cell_angstrom": [10.5, 10.5, 30.0], "elements": "Si O Si O O O O Si Si Si O Si Si O O O O O Si O O O Si Si O O Si O O Si Si O Si O O O O O Si O O Si O O O O O Si Si O O O O Si Si O O O O O O Si Si O O O O Si O Si O O O Hf Hf O Hf Hf O Hf Hf O O O O O O O O O Hf Hf Hf O O O O O O O Hf Hf Hf Hf O O O O Hf O O O Hf O O Hf O O O O O Hf O O O O O Hf O O O O Hf O Hf Hf Hf Hf O O O O O Hf O Zr Zr O O O O O O O Zr Zr B O O B Zr O O O O O Zr", "tags": "11111001000011011001110101010110000100111000010100101100000111001011101122211121121121111122211112121112121211111212221211212212111211111211122111111111111111111111111", "positions_angstrom": [[4.057, 8.488, 11.199], [10.165, 9.325, 13.044], [1.518, 4.298, 10.843], [3.642, 1.347, 12.177], [7.228, 0.951, 9.823], [4.228, 0.771, 6.321], [3.615, 0.023, 8.675], [9.867, 6.326, 10.38], [8.544, 1.323, 6.437], [1.654, 8.799, 6.941], [7.317, 7.693, 6.418], [6.32, 3.353, 6.473], [6.926, 5.349, 9.958], [7.273, 3.752, 9.93], [10.498, 6.438, 8.862], [5.094, 7.712, 12.208], [8.268, 6.015, 10.752], [3.289, 8.769, 6.772], [4.272, 9.977, 7.29], [4.741, 9.882, 10.772], [1.279, 0.801, 13.025], [0.053, 5.883, 16.47], [1.027, 1.058, 6.152], [6.495, 2.381, 9.492], [3.034, 5.487, 8.338], [5.1, 2.112, 10.274], [7.544, 6.204, 7.06], [10.188, 7.77, 10.997], [8.376, 9.32, 8.301], [3.564, 5.292, 15.564], [0.336, 1.737, 16.005], [3.107, 3.1, 7.447], [0.102, 6.146, 7.282], [7.594, 2.522, 5.888], [7.888, 10.376, 6.021], [10.232, 8.66, 16.458], [9.104, 5.886, 6.754], [1.35, 9.315, 8.483], [2.078, 1.484, 11.819], [9.385, 10.232, 10.532], [0.194, 5.17, 11.165], [2.081, 4.222, 7.982], [1.308, 1.248, 7.758], [0.946, 4.78, 6.975], [2.177, 1.953, 5.374], [1.619, 3.034, 11.83], [8.712, 1.345, 8.081], [4.945, 0.884, 11.332], [7.343, 9.203, 7.021], [6.665, 4.953, 6.48], [7.406, 1.095, 17.628], [1.139, 9.95, 5.894], [6.253, 0.796, 12.248], [3.753, 5.923, 9.752], [8.544, 0.18, 9.205], [5.803, 9.532, 7.413], [6.145, 2.661, 7.951], [0.892, 7.412, 6.633], [7.179, 6.339, 8.639], [10.082, 3.112, 15.686], [1.383, 3.698, 9.341], [9.389, 9.004, 11.649], [2.012, 0.276, 8.869], [4.918, 3.121, 5.636], [2.846, 5.234, 10.926], [10.025, 1.533, 5.792], [1.759, 0.789, 10.372], [0.655, 10.178, 13.971], [5.284, 5.44, 9.911], [3.613, 2.255, 6.147], [3.717, 7.549, 9.92], [7.929, 8.513, 12.127], [2.028, 9.655, 22.777], [9.034, 7.983, 23.907], [0.295, 5.547, 22.299], [0.336, 6.368, 20.375], [9.038, 2.635, 21.695], [0.157, 5.415, 18.509], [9.044, 4.557, 22.805], [3.557, 5.026, 18.407], [5.57, 8.108, 20.259], [7.285, 6.738, 24.035], [6.962, 3.487, 15.949], [10.401, 1.12, 17.464], [5.532, 1.591, 23.482], [7.231, 9.06, 16.339], [5.808, 7.149, 18.562], [7.312, 3.681, 21.173], [5.518, 4.22, 18.389], [5.708, 1.853, 19.62], [3.775, 0.256, 23.314], [7.276, 0.255, 23.326], [5.532, 7.992, 23.901], [3.638, 8.972, 20.416], [3.795, 3.653, 21.178], [3.998, 1.598, 17.774], [2.001, 1.581, 19.817], [3.787, 9.178, 24.617], [5.552, 9.857, 19.089], [9.035, 1.587, 23.498], [0.266, 0.578, 19.445], [5.891, 2.343, 17.398], [3.826, 0.492, 19.499], [3.795, 5.55, 22.298], [3.67, 6.258, 20.2], [2.034, 1.591, 23.48], [7.224, 6.336, 20.451], [2.023, 7.084, 22.101], [7.22, 5.516, 18.608], [3.902, 1.121, 21.482], [8.97, 9.753, 18.767], [4.868, 9.983, 14.097], [2.018, 2.644, 21.637], [5.545, 4.564, 22.794], [7.381, 9.007, 20.6], [0.274, 0.253, 23.325], [5.525, 7.084, 22.095], [3.784, 6.736, 24.038], [7.946, 5.47, 14.252], [0.28, 9.173, 24.626], [4.353, 6.109, 16.772], [7.314, 0.41, 19.596], [7.274, 9.176, 24.626], [2.455, 10.066, 18.151], [2.044, 4.561, 22.796], [0.285, 6.732, 24.044], [7.238, 1.146, 21.539], [7.3, 5.548, 22.297], [0.266, 3.647, 21.244], [7.311, 6.117, 16.726], [2.678, 6.538, 14.861], [5.533, 9.656, 22.765], [6.409, 4.162, 13.953], [0.478, 9.074, 20.17], [3.243, 0.21, 16.433], [9.137, 8.018, 20.196], [5.559, 2.667, 21.651], [2.031, 7.987, 23.906], [4.519, 4.494, 14.548], [1.806, 6.987, 18.186], [0.274, 1.097, 21.53], [9.037, 7.08, 22.099], [9.028, 9.651, 22.78], [2.085, 7.76, 20.132], [1.905, 1.513, 15.754], [8.762, 4.65, 15.972], [3.835, 8.26, 14.011], [9.02, 6.849, 18.674], [5.172, 0.992, 15.834], [7.36, 2.611, 13.228], [6.325, 5.238, 12.251], [1.794, 9.283, 14.807], [9.067, 1.648, 19.846], [2.755, 4.361, 16.597], [6.896, 6.994, 12.909], [5.833, 7.674, 16.565], [5.711, 0.279, 14.792], [1.767, 4.38, 18.988], [2.86, 8.703, 12.272], [6.94, 1.337, 13.267], [8.826, 10.078, 16.735], [7.024, 0.576, 14.434], [5.672, 7.238, 14.561], [3.983, 8.735, 16.174], [8.894, 4.358, 18.1], [10.15, 0.49, 15.053], [1.27, 7.53, 16.282]]}, "structure_after_r2SCAN": {"cell_angstrom": [10.5, 10.5, 30.0], "elements": "Si O Si O O O O Si Si Si O Si Si O O O O O Si O O O Si Si O O Si O O Si Si O Si O O O O O Si O O Si O O O O O Si Si O O O O Si Si O O O O O O Si Si O O O O Si O Si O O O Hf Hf O Hf Hf O Hf Hf O O O O O O O O O Hf Hf Hf O O O O O O O Hf Hf Hf Hf O O O O Hf O O O Hf O O Hf O O O O O Hf O O O O O Hf O O O O Hf O Hf Hf Hf Hf O O O O O Hf O Zr Zr O O O O O O O Zr Zr B O O B Zr O O O O O Zr", "tags": "11111001000011011001110101010110000100111000010100101100000111001011101122211121121121111122211112121112121211111212221211212212111211111211122111111111111111111111111", "positions_angstrom": [[4.06, 8.523, 11.198], [10.191, 9.408, 13.057], [1.536, 4.322, 10.842], [3.668, 1.34, 12.163], [7.237, 0.964, 9.824], [4.228, 0.771, 6.321], [3.615, 0.023, 8.675], [9.893, 6.353, 10.389], [8.544, 1.323, 6.437], [1.654, 8.799, 6.941], [7.317, 7.693, 6.418], [6.32, 3.353, 6.473], [6.941, 5.373, 9.976], [7.284, 3.771, 9.939], [10.498, 6.438, 8.862], [5.095, 7.8, 12.241], [8.299, 6.044, 10.739], [3.289, 8.769, 6.772], [4.272, 9.977, 7.29], [4.764, 9.894, 10.733], [1.3, 0.883, 13.03], [0.073, 6.062, 16.491], [1.027, 1.058, 6.152], [6.511, 2.402, 9.492], [3.034, 5.487, 8.338], [5.122, 2.136, 10.283], [7.544, 6.204, 7.06], [10.225, 7.791, 11.027], [8.376, 9.32, 8.301], [3.589, 5.468, 15.597], [0.355, 1.902, 16.005], [3.107, 3.1, 7.447], [0.102, 6.146, 7.282], [7.594, 2.522, 5.888], [7.888, 10.376, 6.021], [10.262, 8.841, 16.533], [9.104, 5.886, 6.754], [1.35, 9.315, 8.483], [2.107, 1.514, 11.806], [9.414, 10.253, 10.519], [0.226, 5.204, 11.18], [2.081, 4.222, 7.982], [1.308, 1.248, 7.758], [0.946, 4.78, 6.975], [2.177, 1.953, 5.374], [1.668, 3.066, 11.826], [8.712, 1.345, 8.081], [4.97, 0.886, 11.314], [7.343, 9.203, 7.021], [6.665, 4.953, 6.48], [7.43, 1.276, 17.665], [1.139, 9.95, 5.894], [6.276, 0.759, 12.236], [3.766, 5.932, 9.748], [8.544, 0.18, 9.205], [5.803, 9.532, 7.413], [6.145, 2.661, 7.951], [0.892, 7.412, 6.633], [7.179, 6.339, 8.639], [10.086, 3.271, 15.686], [1.386, 3.716, 9.345], [9.435, 9.048, 11.655], [2.012, 0.276, 8.869], [4.918, 3.121, 5.636], [2.865, 5.249, 10.924], [10.025, 1.533, 5.792], [1.767, 0.804, 10.372], [0.659, 10.288, 13.985], [5.297, 5.459, 9.916], [3.613, 2.255, 6.147], [3.724, 7.558, 9.939], [7.971, 8.58, 12.132], [2.07, 9.87, 22.812], [9.076, 8.198, 23.942], [0.337, 5.762, 22.334], [0.376, 6.581, 20.407], [9.08, 2.843, 21.735], [0.189, 5.616, 18.54], [9.086, 4.772, 22.839], [3.592, 5.227, 18.442], [5.607, 8.306, 20.287], [7.327, 6.953, 24.07], [6.995, 3.655, 15.962], [10.427, 1.303, 17.474], [5.574, 1.806, 23.516], [7.253, 9.251, 16.4], [5.853, 7.349, 18.587], [7.354, 3.889, 21.219], [5.566, 4.415, 18.409], [5.752, 2.057, 19.658], [3.817, 0.471, 23.349], [7.318, 0.47, 23.361], [5.574, 8.207, 23.936], [3.666, 9.179, 20.454], [3.839, 3.87, 21.215], [4.041, 1.774, 17.809], [2.035, 1.79, 19.856], [3.829, 9.393, 24.652], [5.587, 10.059, 19.147], [9.077, 1.802, 23.532], [0.303, 0.786, 19.473], [5.928, 2.53, 17.431], [3.853, 0.688, 19.539], [3.837, 5.765, 22.332], [3.719, 6.474, 20.228], [2.076, 1.806, 23.514], [7.252, 6.538, 20.485], [2.065, 7.3, 22.135], [7.257, 5.719, 18.638], [3.938, 1.335, 21.518], [9.016, 9.961, 18.821], [4.831, 10.164, 14.164], [2.059, 2.856, 21.672], [5.587, 4.779, 22.829], [7.421, 9.206, 20.639], [0.316, 0.468, 23.359], [5.567, 7.299, 22.13], [3.826, 6.951, 24.073], [7.94, 5.616, 14.268], [0.322, 9.388, 24.661], [4.402, 6.278, 16.794], [7.353, 0.613, 19.64], [7.316, 9.391, 24.661], [2.48, 10.267, 18.183], [2.086, 4.776, 22.831], [0.327, 6.948, 24.079], [7.281, 1.356, 21.578], [7.342, 5.763, 22.332], [0.306, 3.861, 21.286], [7.343, 6.299, 16.748], [2.717, 6.716, 14.897], [5.575, 9.871, 22.8], [6.402, 4.284, 13.974], [0.527, 9.285, 20.214], [3.275, 0.394, 16.463], [9.18, 8.228, 20.228], [5.601, 2.875, 21.684], [2.073, 8.202, 23.941], [4.529, 4.66, 14.574], [1.837, 7.178, 18.214], [0.314, 1.31, 21.564], [9.079, 7.295, 22.134], [9.07, 9.866, 22.815], [2.121, 7.962, 20.163], [1.924, 1.676, 15.765], [8.782, 4.834, 15.993], [3.858, 8.418, 14.029], [9.05, 7.044, 18.719], [5.198, 1.202, 15.855], [7.207, 2.708, 13.167], [6.343, 5.353, 12.258], [1.793, 9.415, 14.834], [9.11, 1.857, 19.881], [2.779, 4.549, 16.642], [6.909, 7.106, 12.937], [5.853, 7.858, 16.59], [5.71, 0.452, 14.831], [1.806, 4.596, 19.038], [2.876, 8.793, 12.276], [6.901, 1.4, 13.237], [8.86, 10.256, 16.777], [7.021, 0.707, 14.443], [5.702, 7.418, 14.588], [4.002, 8.907, 16.227], [8.928, 4.563, 18.127], [10.169, 0.636, 15.06], [1.294, 7.705, 16.31]]}, "run_times": ["melt and quench of 2 cells with the learned potential PET-MAD, 64 runs (167 atoms): 2,121 to 6,222 s each on 4 vCPUs (AMD EPYC, Intel Xeon).", "r²SCAN relaxation, 128 runs (167 atoms): 126 to 1,137 s each on 16 vCPUs (AMD EPYC, Intel Xeon).", "HSE06 single point, 4 runs (167 atoms): 639 to 1,405 s each on 16 vCPUs (AMD EPYC, Intel Xeon)."]}